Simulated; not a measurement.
{"formula": "NH4SmHP3O10", "space_group": "P-1", "property": "orbital make-up of the electronic states", "method": {"name": "r²SCAN+rVV10, with Löwdin's projections of the states", "program": "our DFT code", "known_error": "In our tests on 61 crystals, our DFT code and VASP agreed within 0.05 eV on a centre and 1 point on a share nine times in ten, but another choice of orbitals often changes a share by 10 to 60% of itself, and typically moves a centre by 0.1 eV, or by 0.3 for an early metal's d and 0.7 for a metal's p."}, "notes": ["Our DFT code projects the states on free atoms' orbitals, made orthogonal by Löwdin's method, and our own script averages over energy, so counts and shares are approximate.", "A shell's centre is the mean energy of the middle 80% of its filled states, over all its element's atoms, and its marks are the means around their 10% and 90% points. Its count includes its share of the bonds, so a formally empty shell has one too.", "What a shell has below the lowest energy that is counted, as in the 2s bands of N, O and F, is left out, so its count can be short.", "Energies are from the valence-band top, and states are counted down to −12 eV. A shell may have gaps between its marks, so its centre is a mean and needn't be a level. Weight in a distant band can pull a mark far out, and the centre too.", "The shares of the highest filled and the lowest empty state are means over any states that are degenerate with them. Those within 0.3 eV can differ, since a flatter band nearby can outweigh that state.", "The d shell of Sm is wide enough to take in part of the neighbours' states, so its weight in the filled states can be too high.", "The remaining notes are on the crystal's structure and ground state.", "Sm is calculated as trivalent, with its 4f electrons held in the core, so their moment and levels are left out. Its PAW file is pslibrary's, regenerated with an added f projector that was set by agreement with VASP.", "Sm's empty 4f level may really lie below the conduction band, and narrow the gap.", "The gap in r²SCAN+rVV10 is usually too narrow, unless a real 4f level lies inside it."], "caution": "Some of these results are doubtful; see the notes after them.", "structure": {"cell": {"a": 6.961, "b": 7.674, "c": 8.558, "alpha": 73.13, "beta": 73.71, "gamma": 82.53}, "sites": [["N", "2i", 0.1982, 0.2159, 0.0295], ["H", "2i", 0.106, 0.2478, 0.9499], ["H", "2i", 0.1486, 0.1047, 0.1274], ["H", "2i", 0.1955, 0.321, 0.0818], ["H", "2i", 0.3101, 0.6948, 0.0787], ["H", "2i", 0.3439, 0.194, 0.9609], ["Sm", "2i", 0.2283, 0.1308, 0.5072], ["P", "2i", 0.145, 0.5347, 0.6401], ["P", "2i", 0.3275, 0.806, 0.3416], ["P", "2i", 0.3278, 0.7266, 0.8139], ["O", "2i", 0.0436, 0.3486, 0.3358], ["O", "2i", 0.1331, 0.9265, 0.3698], ["O", "2i", 0.13, 0.3333, 0.6783], ["O", "2i", 0.1978, 0.8915, 0.7556], ["O", "2i", 0.2514, 0.6405, 0.0087], ["O", "2i", 0.2759, 0.5982, 0.4493], ["O", "2i", 0.2827, 0.5602, 0.7508], ["O", "2i", 0.4121, 0.7986, 0.1625], ["O", "2i", 0.4503, 0.2535, 0.2411], ["O", "2i", 0.4644, 0.8669, 0.4246]], "relaxed_in": "r²SCAN+rVV10", "starting_structure": "a measured one from the Crystallography Open Database"}, "values": {"filled_shells": {"N 2p": {"electrons_per_atom": 4.2, "centre_eV": -6.62, "lower_mark_eV": -7.0, "upper_mark_eV": -4.7}, "H 1s": {"electrons_per_atom": 0.4, "centre_eV": -6.76, "lower_mark_eV": -7.5, "upper_mark_eV": -5.7}, "Sm 5d": {"electrons_per_atom": 1.1, "centre_eV": -3.36, "lower_mark_eV": -5.9, "upper_mark_eV": -1.0}, "P 3p": {"electrons_per_atom": 1.1, "centre_eV": -5.25, "lower_mark_eV": -9.3, "upper_mark_eV": -2.1}, "O 2p": {"electrons_per_atom": 5.0, "centre_eV": -2.67, "lower_mark_eV": -6.6, "upper_mark_eV": -0.5}}, "shares_within_0.3_eV_of_the_valence_band_top_percent": {"O 2p": 96, "Sm 5d": 1, "N 2p": 1, "the rest": 2}, "shares_within_0.3_eV_of_the_conduction_band_bottom_percent": {"H 1s": 23, "Sm 5d": 4, "O 2p": 3, "P 3p": 1, "the rest": 68}, "shares_of_the_highest_filled_state_percent": {"O 2p": 98, "the rest": 1}, "shares_of_the_lowest_empty_state_percent": {"H 1s": 24, "Sm 5d": 2, "O 2p": 2, "P 3p": 1, "the rest": 71}}, "ground_state": {"method": "r²SCAN+rVV10", "program": "our DFT code", "energy_above_hull_meV_per_atom": 0, "magnetic_order_without_4f_moments": "none"}, "notes_on_the_results": {"notes": ["The rest of the states lies in shells that aren't named, such as most elements' outer s, or in no orbital, as between the atoms. At the conduction-band bottom it is so large that the named shells are a poor description. Most metals' empty p shells aren't projected on, so their neighbours' counts and shares take in part of that weight."]}, "run_times": {"this_property": ["Our DFT code, r²SCAN+rVV10 single point with density of states (40 atoms, 4×4×4 k-mesh, 504-point k-mesh for the density of states): 2.4 min on 16 vCPUs (AMD EPYC)."]}}